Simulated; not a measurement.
{"material": "amorphous ZrO₂", "defect": "interstitial Cl", "method": "These results are calculated by density functional theory, in the hybrid HSE06 unless a key names another functional. The film is modelled by 6 periodic cells, with no surface, which were chosen from 12 for a low energy and a wide gap. First the learned potential PET-MAD-S 1.6 quenched them from the melt at about 70 K/ps, with springs to keep hot anions from pairing. r²SCAN then aged each by keeping whichever of over 100 local disturbances lowered it, and r²SCAN+rVV10 relaxed it to zero stress. Plain r²SCAN then relaxed its atoms once more. Each site is a random hollow of a cell. The film only relaxes about the defect, and isn't melted or annealed with it, so an impurity that was there during growth may be bonded otherwise. The search can move the defect by a bond or more, and to another place at each charge. Our plane-wave PAW DFT code relaxed each charge at fixed volume and spin, first in r²SCAN (500 eV) from distorted starts and from the neighbouring charges' structures, and then in HSE06 (450 eV) from the best of those, at Γ. Spin–orbit coupling and zero-point motion are left out. Charged cells have Kumagai and Oba's correction, and vertical levels that of Gake et al., both in our own code, with the film's dielectric constants from perturbation theory in r²SCAN, at Γ in one to three of its cells.", "known_error": "In our tests, mostly on vacancies, H and main-group guests in oxides and nitrides, a site's thermodynamic level in HSE06 moved by 0.05 eV in VASP at the same structures (root mean square), by 0.2 in a cell four times as large, and by 0.2 with 60% more starts, which moved a mean of six sites by 0.1. Most hardly moved, and a few by 1 eV or more. Those starts moved HSE06's vertical levels by 0.4 eV, and formation energies in both HSE06 and r²SCAN by 0.2, apart from two sites in Si₃N₄. Where we compared them, HSE06's gaps of such cells lay from about 1.5 eV under measured ones (SiO₂ and AlN) to about 1 over (Nb₂O₅), so whether a level near an edge is in a real film's gap isn't settled.", "check_against_measurements": "In HSE06, eleven vertical levels in amorphous oxides were 0.9 eV from measured absorption, photoemission and detrapping energies (root mean square), which misses our bar of 0.6, though an absorption also has the attraction that these leave out. The error in a change was 1.2 eV, against 2.1 for predicting none. HSE06's thermodynamic levels in two silicate glasses failed against redox potentials in melts: under 80% of pairs were in order, and changes were worse than predicting none. A melt compensates each charge and these cells don't, and the errors follow the defect's charge, by about 1 eV for each unit.", "definitions": "A level is the Fermi level at which two relaxed charges are equal in energy, whatever barrier lies between them. A vertical level keeps the atoms of its first charge, and has no attraction between electron and hole. Each method's edges are its own highest filled and lowest empty levels of the same cell with nothing added. They can be tail states, and they and the film's own traps can lie on the miscoordinated atoms that a fast quench leaves. U is the level at which a charge gains an electron less that at which it loses one. It is given only at sites where every carrier is on or beside the defect, so its mean needn't be the difference of the mean levels. A carrier counts as spread if under about half of it lies in a sphere of 15 atoms' volume. So small a cell can't hold a shallow, hydrogen-like state. A state with no unpaired electron is spin-restricted. Each method has its own state of each charge, which is the lowest that it found, except that one with a spread carrier has to be 0.7 eV lower to count, and one with a carrier trapped elsewhere 0.5 eV. Charges that weren't tried can be lower, as the film itself can trap further carriers. A bond is any contact within 0.45 Å of the covalent radii's sum that no third atom bridges at over 80°. Formation energies have the Fermi level at the method's own valence edge, and exchange atoms with Cl₂ molecules. They leave out what the glass itself gained, where undoing the defect shows a gain. An atom's spin or share is that in its Voronoi cell.", "charges_tried": ["+1", "0", "−1"], "site": "5 of 6", "place_angstrom": [8.61, 9.7, 1.14], "the_host_cells_atoms_by_number_of_bonds_in_r2scan": {"O": {"2": 2, "3": 42, "4": 27, "5": 1}, "Zr": {"5": 1, "6": 13, "7": 16, "8": 6}}, "structure_before_relaxing_made_from_the_r2scan_host": {"lattice_angstrom": [[11.204, 0.225, 0.148], [0.222, 10.818, -0.21], [0.147, -0.21, 11.094]], "positions_angstrom": {"O1": [10.89, 10.2, 6.5], "O2": [0.36, 4.47, 8.98], "O3": [2.7, 1.7, 4.26], "O4": [1.97, 10.28, 7.81], "O5": [10.08, 2.82, 10.54], "O6": [5.48, 2.83, 4.78], "O7": [5.04, 0.45, 3.21], "O8": [6.17, 8.89, 4.09], "O9": [1.92, 9.09, 10.5], "O10": [4.14, 3.15, 9.76], "O11": [0.84, 1.11, 2.37], "O12": [7.77, 1.85, 2.73], "O13": [2.63, 1.55, 0.39], "O14": [1.19, 3.8, 0.32], "O15": [4.67, 7.08, 9.78], "O16": [3.24, 2.9, 6.46], "O17": [1.28, 7.68, 4.29], "O18": [2.52, 5.21, 7.84], "O19": [7.47, 0.06, 6.06], "O20": [2.7, 5.44, 1.47], "O21": [10.28, 1.81, 4.56], "O22": [6.87, 7.38, 0.7], "O23": [0.3, 4.13, 6.04], "O24": [10.19, 2.56, 7.76], "O25": [10.8, 9.93, 1.43], "O26": [4.38, 7.54, 1.71], "O27": [7.12, 6.85, 3.22], "O28": [11.03, 7.25, 10.78], "O29": [4.79, 0.23, 5.97], "O30": [9.69, 4.94, 4.52], "O31": [9.7, 10.87, 9.05], "O32": [9.7, 5.46, 0.85], "O33": [10.07, 2.91, 2.05], "O34": [9.14, 7.84, 1.9], "O35": [2.51, 10.11, 5.38], "O36": [2.15, 5.13, 4.26], "O37": [9.0, 8.88, 10.55], "O38": [9.23, 0.97, 0.76], "O39": [6.36, 2.26, 7.9], "O40": [8.51, 8.19, 6.68], "O41": [6.8, 10.05, 9.03], "O42": [8.43, 10.26, 3.4], "O43": [9.81, 7.74, 4.38], "O44": [4.18, 0.34, 8.48], "O45": [7.2, 5.64, 5.64], "O46": [0.42, 6.78, 6.59], "O47": [3.89, 7.79, 4.62], "O48": [4.35, 9.53, 10.66], "O49": [1.83, 1.82, 8.64], "O50": [10.95, 10.18, 3.94], "O51": [1.6, 7.66, 1.62], "O52": [2.91, 10.03, 2.82], "O53": [8.48, 4.42, 7.31], "O54": [7.82, 2.66, 5.45], "O55": [4.72, 5.53, 3.45], "O56": [4.66, 5.13, 5.95], "O57": [5.74, 7.42, 6.9], "O58": [7.32, 7.23, 9.29], "O59": [0.99, 1.46, 6.32], "O60": [2.79, 7.69, 7.61], "O61": [0.53, 0.34, 10.2], "O62": [7.14, 1.96, 10.75], "O63": [0.31, 8.46, 8.47], "O64": [6.81, 9.99, 0.74], "O65": [9.6, 6.25, 8.82], "O66": [7.54, 4.67, 2.09], "O67": [2.15, 6.25, 10.26], "O68": [5.98, 4.94, 8.21], "O69": [3.77, 3.03, 2.38], "O70": [11.19, 6.23, 2.79], "O71": [7.97, 4.44, 10.28], "O72": [5.27, 4.54, 0.44], "Zr73": [6.42, 3.89, 6.37], "Zr74": [3.07, 7.94, 0.08], "Zr75": [6.74, 1.24, 4.27], "Zr76": [5.82, 5.89, 1.76], "Zr77": [6.13, 8.51, 10.31], "Zr78": [9.62, 4.12, 9.04], "Zr79": [8.42, 3.24, 0.89], "Zr80": [3.2, 1.03, 2.34], "Zr81": [0.26, 2.06, 0.53], "Zr82": [7.96, 0.06, 10.62], "Zr83": [11.11, 0.8, 8.26], "Zr84": [11.08, 8.49, 2.81], "Zr85": [0.84, 6.49, 8.65], "Zr86": [8.92, 6.85, 10.73], "Zr87": [10.99, 9.47, 10.43], "Zr88": [6.07, 3.49, 9.68], "Zr89": [9.68, 0.8, 2.75], "Zr90": [4.27, 6.28, 7.85], "Zr91": [3.67, 3.69, 4.51], "Zr92": [6.09, 0.3, 7.6], "Zr93": [0.67, 5.75, 0.69], "Zr94": [7.34, 8.83, 2.36], "Zr95": [0.93, 0.61, 4.47], "Zr96": [1.55, 3.49, 7.53], "Zr97": [9.26, 9.5, 5.44], "Zr98": [7.84, 6.55, 7.5], "Zr99": [3.29, 3.73, 0.51], "Zr100": [2.96, 0.88, 6.88], "Zr101": [2.69, -0.08, 9.9], "Zr102": [9.7, 3.31, 5.79], "Zr103": [1.42, 8.63, 6.53], "Zr104": [9.01, 5.92, 2.86], "Zr105": [5.75, 6.85, 4.9], "Zr106": [2.85, 6.77, 3.14], "Zr107": [4.32, 9.78, 4.24], "Zr108": [0.25, 5.83, 4.84], "Cl109": [8.61, 9.7, 1.14]}}, "gap_in_hse06_ev": 5.26, "gap_in_r2scan_ev": 4.09, "levels": [{"charges": "+1/0", "above_valence_edge_in_hse06_ev": 1.55, "below_conduction_edge_in_hse06_ev": 3.7, "above_valence_edge_in_r2scan_ev": 0.55}, {"charges": "0/−1", "above_valence_edge_in_hse06_ev": 1.03, "below_conduction_edge_in_hse06_ev": 4.23, "above_valence_edge_in_r2scan_ev": 0.35}, {"charges": "+1/−1", "above_valence_edge_in_hse06_ev": 1.29, "below_conduction_edge_in_hse06_ev": 3.97, "above_valence_edge_in_r2scan_ev": 0.45}], "vertical_levels": [{"from_charge": "+1", "to_charge": "0", "above_valence_edge_in_hse06_ev": 4.55, "below_conduction_edge_in_hse06_ev": 0.71}, {"from_charge": "0", "to_charge": "−1", "above_valence_edge_in_hse06_ev": 2.63, "below_conduction_edge_in_hse06_ev": 2.62}], "u_by_charge_in_hse06_ev": {"0": -0.53}, "states_in_hse06": [{"charge": "+1", "unpaired_electrons": 0, "carriers": "on or beside the defect", "lowest_of_the_charges_tried_at_fermi_levels": "below 1.29 eV", "formation_energy_in_hse06_ev": -0.11, "formation_energy_in_r2scan_ev": 0.4, "correction_included_in_hse06_ev": 0.25, "bonds_of_the_added_Cl": "O at 1.68, Zr at 2.94 Å", "new_bonds_between_anions": ["O62–Cl109 at 1.68 Å"], "unpaired_electrons_tried_in_either_method": [0, 2], "starts": {"HSE06": 2, "r²SCAN": 24}, "largest_force_ev_per_angstrom": 0.017, "relaxed_positions_of_atoms_that_moved_over_0.15_angstrom": {"O10": [3.99, 3.67, 9.63], "O18": [2.38, 5.32, 7.77], "O31": [9.82, 10.77, 9.1], "O38": [9.03, 1.01, 0.81], "O48": [4.34, 9.42, 10.55], "O60": [3.03, 7.8, 7.37], "O62": [6.93, 1.83, 10.85], "O71": [7.92, 4.23, 10.26], "Zr82": [8.06, -0.16, 10.58], "Zr85": [0.65, 6.38, 8.63], "Zr88": [5.97, 3.65, 9.59], "Cl109": [5.43, 12.41, -0.09]}}, {"charge": "0", "unpaired_electrons": 1, "carriers": "on or beside the defect", "formation_energy_in_hse06_ev": 1.45, "formation_energy_in_r2scan_ev": 0.95, "bonds_of_the_added_Cl": "Zr at 2.81, Zr at 2.93 Å", "atoms_with_most_spin": [{"atom": "O62", "spin": 0.55, "from_the_added_atom_angstrom": 2.3, "bonds": "Zr at 2.20, Zr at 2.23, Zr at 2.24 Å"}, {"atom": "Cl109", "spin": 0.35}], "unpaired_electrons_tried_in_either_method": [1], "starts": {"HSE06": 1, "r²SCAN": 23}, "largest_force_ev_per_angstrom": 0.035, "relaxed_positions_of_atoms_that_moved_over_0.15_angstrom": {"O10": [4.04, 3.58, 9.64], "O18": [2.41, 5.3, 7.78], "O60": [2.99, 7.78, 7.39], "O62": [7.33, 2.03, 10.55], "Zr80": [3.34, 1.11, 2.34], "Zr85": [0.67, 6.41, 8.64], "Cl109": [5.43, 12.37, 0.08]}}, {"charge": "−1", "unpaired_electrons": 0, "lowest_of_the_charges_tried_at_fermi_levels": "above 1.29 eV", "formation_energy_in_hse06_ev": 2.47, "formation_energy_in_r2scan_ev": 1.29, "correction_included_in_hse06_ev": -0.08, "bonds_of_the_added_Cl": "Zr at 2.55, Zr at 2.81, Zr at 3.08 Å", "unpaired_electrons_tried_in_either_method": [0], "starts": {"HSE06": 1, "r²SCAN": 14}, "largest_force_ev_per_angstrom": 0.02, "relaxed_positions_of_atoms_that_moved_over_0.15_angstrom": {"O10": [4.09, 3.43, 9.69], "O13": [2.43, 1.55, 0.42], "O60": [2.92, 7.75, 7.46], "O62": [7.5, 2.08, 10.37], "O69": [3.54, 3.13, 2.49], "Cl109": [5.37, 12.4, 0.42]}}]}